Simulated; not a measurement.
{"formula": "C18H10BF2N3", "space_group": "P-1", "property": "spin–orbit splittings at the band edges", "method": {"name": "r²SCAN with spin–orbit coupling", "program": "dft", "known_error": "In our tests on 11 semiconductors with no atom heavier than tellurium, r²SCAN's split-off energies were typically 5% under the measured ones (in Carrier and Wei, arXiv:cond-mat/0403409), while its gaps are usually too narrow, and its spin splittings have had only one test against measurement (Sakano et al., arXiv:1205.3005)."}, "notes": ["The bands, and so the gap, were made self-consistent with spin–orbit coupling, with no atom moved.", "The crystal has an inversion, which with time reversal keeps every level twofold, so no band's spins are split.", "Coordinates of k are in the reciprocal axes of the conventional cell."], "caution": "The crystal's structure or ground state is in some doubt; see the notes after the results.", "values": {"r²SCAN_gap_without_the_coupling_eV": 1.52, "r²SCAN_gap_with_the_coupling_eV": 1.52, "valence_top_at": "near k = (0.56, 0.25, 0.31)", "conduction_bottom_at": "zone-boundary point k = (0.5, 0.5, 0.5)", "valence_spin_splitting_meV": 0, "valence_spin_splitting_coefficient_α_eV_Å": 0, "conduction_spin_splitting_meV": 0, "conduction_spin_splitting_coefficient_α_eV_Å": 0}, "structure": {"cell": {"a": 7.17, "b": 9.019, "c": 11.394, "alpha": 80.47, "beta": 71.76, "gamma": 68.66}, "sites": [["C", "2i", 0.1956, 0.3342, 0.0383], ["C", "2i", 0.2107, 0.2753, 0.9295], ["C", "2i", 0.2064, 0.2389, 0.1489], ["C", "2i", 0.2359, 0.6244, 0.6271], ["C", "2i", 0.236, 0.4979, 0.5707], ["C", "2i", 0.2287, 0.08, 0.1479], ["C", "2i", 0.237, 0.113, 0.9253], ["C", "2i", 0.2437, 0.7637, 0.5583], ["C", "2i", 0.2415, 0.0234, 0.0373], ["C", "2i", 0.2469, 0.5172, 0.4472], ["C", "2i", 0.2464, 0.9416, 0.2358], ["C", "2i", 0.2511, 0.7797, 0.4326], ["C", "2i", 0.2495, 0.9255, 0.3592], ["C", "2i", 0.2545, 0.0521, 0.4142], ["C", "2i", 0.2651, 0.0279, 0.8232], ["C", "2i", 0.2661, 0.8611, 0.0541], ["C", "2i", 0.2965, 0.8662, 0.8398], ["C", "2i", 0.296, 0.7784, 0.9551], ["H", "2i", 0.1783, 0.4584, 0.039], ["H", "2i", 0.2036, 0.3544, 0.8472], ["H", "2i", 0.1999, 0.2914, 0.2296], ["H", "2i", 0.2275, 0.3866, 0.6204], ["H", "2i", 0.2308, 0.6124, 0.7241], ["H", "2i", 0.2424, 0.8644, 0.599], ["H", "2i", 0.2511, 0.4226, 0.3982], ["H", "2i", 0.2658, 0.0886, 0.7325], ["H", "2i", 0.3288, 0.8003, 0.7606], ["H", "2i", 0.3254, 0.6514, 0.9613], ["B", "2i", 0.2783, 0.6488, 0.2376], ["N", "2i", 0.2549, 0.6537, 0.3792], ["N", "2i", 0.2608, 0.1535, 0.4623], ["N", "2i", 0.2638, 0.8146, 0.1779], ["F", "2i", 0.1201, 0.6021, 0.2261], ["F", "2i", 0.4701, 0.5352, 0.1867]], "relaxed_in": "r²SCAN+rVV10", "starting_structure": "a measured one from the Crystallography Open Database"}, "ground_state": {"method": "r²SCAN+rVV10", "program": "dft", "energy_above_hull_meV_per_atom": 219, "magnetic_order": "none"}, "notes_on_the_results": {"notes": ["Without the coupling, neither edge is a threefold level that lies clear of the other bands, so no split-off energy is given.", "The remaining notes are on the crystal's structure and ground state.", "Its volume ends 6% smaller than in the measured structure from which it began. The calculation leaves out thermal and zero-point expansion.", "In our tests on crystals of molecules, so narrow a gap in r²SCAN+rVV10 was typically 25 to 40% narrower than HSE06's, which may itself be too narrow."]}, "run_times": {"this_property": ["r²SCAN single point, 2 runs (68 atoms): 21 s (18 k-points) and 69 s (72 k-points) on 16 vCPUs (Intel Xeon).", "r²SCAN single point with band energies, 3 runs (68 atoms, 18 k-points): from 27 s (bands at 15 k-points) to 40 s (bands at 94 k-points) on 16 vCPUs (Intel Xeon), summing to 98 s.", "r²SCAN+SOC single point with band energies (68 atoms, 18 k-points, with a search for the band edges over many further k-points): 49 s on 16 vCPUs (Intel Xeon).", "Together these used 63 vCPU-minutes."]}}